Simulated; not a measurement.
{"formula": "Be2TeSe", "space_group": "I-42d", "property": "point defect", "of": {"defect": "interstitial Be"}, "method": {"name": "HSE06 supercell at one k-point, with the atoms held where r²SCAN left them after a search in PBEsol, and corrected for its size", "program": "VASP 6.6.1, with our DFT code for the band gap and the permittivities, and pydefect 0.10.1 for the correction"}, "notes": ["Charges from +2 to −2 were calculated, in a supercell of 48 atoms whose images lie 10.1 Å apart. There, at one mean-value k-point, away from Γ, VASP relaxed twelve defect structures with PBEsol, and then, with r²SCAN, the best at each charge that the defect held. A relaxation stops, often at its first step in the second functional, once it is predicted to gain under 4 meV more in the first or 8 meV in the second, and that gain is counted. One that runs out of steps may have up to 50 meV left. The size correction (after Kumagai and Oba) uses a static permittivity of 8.0.", "Each charge's spin was chosen at a k-point that splits degenerate levels, and in PBEsol unless another came close there, so a higher one may be the true one. Only its likeliest places were calculated, so a lower one may have been missed. Only the nearest neighbours are listed, so longer bonds may be left out.", "The remaining notes are on the crystal's structure and ground state.", "The gap in r²SCAN is typically 20 to 30% too narrow, by our tests.", "With spin–orbit coupling a gap in r²SCAN is usually too narrow, so it needn't be nearer the real one than the gap without."], "caution": "Some of these results are doubtful; see the notes after them.", "values": {"host_band_gap_eV": 2.95, "stable_charges": [2, 0, -1], "further_charges_may_be_stable": true, "transition_levels": [{"charges": "+2/0", "above_valence_band_eV": 1.66, "below_conduction_band_eV": 1.29}, {"charges": "0/-1", "above_valence_band_eV": 2.93, "below_conduction_band_eV": 0.02}]}, "structure": {"cell": {"a": 5.412, "c": 10.811}, "sites": [["Be", "8d", 0.2779, 0.25, 0.125], ["Te", "4a", 0, 0, 0], ["Se", "4b", 0, 0, 0.5]], "relaxed_in": "r²SCAN", "starting_structure": "a calculated one from the Alexandria database"}, "ground_state": {"method": "r²SCAN", "program": "our DFT code", "energy_above_hull_meV_per_atom": 28, "magnetic_order": "none"}, "notes_on_the_results": {"notes": ["VASP then ran HSE06 on five of the defect's structures and on the perfect cell, with the atoms held. Those are the states that were stable in r²SCAN or might become so, and the hybrid hasn't tested any other charge. The valence-band top is the perfect cell's highest level, moved by r²SCAN's step from its k-point to the true top, and the gap of 3.0 eV is HSE06's by our DFT code. These values leave out spin–orbit coupling, which narrows the ground state's gap by 0.19 eV.", "As the Fermi level rises through the gap, the defect's charge goes from +2 to 0, then −1. (+2/0) lies 1.66 eV above the valence-band top and 1.29 eV below the conduction-band bottom. It takes more than one electron at once, but there the charge +1 lies 0.01 eV higher, so near that a negative U isn't shown. (0/−1) lies 2.93 eV above the valence-band top and 0.02 eV below the conduction-band bottom.", "Counting from the valence-band top, the study from r²SCAN's energies, in the same gap, has (+2/+1) at 1.61 eV; (+1/0) at 1.74 eV; (0/−1) at 2.90 eV.", "At a charge of +2, it has 2 Se at 2.24 Å, 2 Te at 2.45 Å and 1 Be at 2.55 Å. At a charge of 0, it has 3 Be at 2.06 to 2.39 Å, 1 Se at 2.25 Å and 2 Te at 2.40 to 2.49 Å, and one Be atom has moved 1.0 Å towards it. At a charge of −1, with one unpaired electron and 70% of the atoms' spin on two Be, it has 3 Be at 2.02 to 2.09 Å and 2 Te at 2.29 to 2.35 Å, and 2 Be atoms have moved 0.8 to 0.9 Å towards it.", "At a charge of −1 the defect has more electrons than its kind usually holds. The extra electrons may be trapped on the host's atoms beside it, and no run shows whether they would be lower if trapped far away.", "The level (0/−1) lies so near the conduction-band bottom that the charge −1 may not be stable. HSE06 often makes so wide a gap too narrow, by a few tenths of an eV or, in the widest, by over 2 eV, so levels may lie further from one edge or both than is given, and one just inside the true gap may be missed."], "on_the_method": {"known_error": "This sort of defect wasn't checked systematically, but donors' levels deeper than 0.1 eV were 0.3 eV from measured ones on average, and anion vacancies' 0.5 eV."}}, "run_times": {"this_property": ["Our DFT code, r²SCAN single point (8 atoms, 75 k-points): 6 s on 4 vCPUs (Intel Xeon Platinum 8375C).", "Our DFT code, HSE06 single point with band energies (8 atoms, 75 k-points, bands at 1 k-point): 41 s on 16 vCPUs (AMD EPYC).", "Our DFT code, r²SCAN single point with band energies (8 atoms, 147 k-points, bands at 4 k-points): 9 s on 4 vCPUs (AMD EPYC).", "Our DFT code, r²SCAN DFPT Γ-point phonons, permittivity and Born charges with their ground state (8 atoms, 5×5×5 k-mesh, further k-points of its own for the field's response): 16 s on 16 vCPUs (AMD EPYC).", "pydefect, finite-size charge corrections, 18 runs: 2 to 4 s each on 4 vCPUs (AMD EPYC), summing to 44 s.", "Its runs, timed or not, include those on the perfect crystal, and the semilocal search for the defect's structures."]}}